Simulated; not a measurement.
{"formula": "ZnMoO4", "space_group": "P2/c", "property": "band gap under pressure", "method": {"name": "r²SCAN, from cells of slightly less and more volume with the shape and atoms relaxed, at 0 K", "program": "dft", "known_error": "In our tests of r²SCAN on nine mostly stiff crystals without moments, the gap's dE/d ln V was on average 1.0 eV from the measured one and its dE/dP 7 meV per GPa, though a soft crystal's error per GPa can be many times that."}, "notes": ["The remaining notes are on the crystal's structure and ground state.", "The gap in r²SCAN is typically 20 to 30% too narrow, by our tests."], "structure": {"cell": {"a": 4.677, "b": 5.742, "c": 4.869, "beta": 90.13}, "sites": [["Zn", "2e", 0, 0.1873, 0.25], ["Mo", "2f", 0.5, 0.6898, 0.25], ["O", "4g", 0.2444, 0.1232, 0.5942], ["O", "4g", 0.2825, 0.3946, 0.0598]], "relaxed_in": "r²SCAN", "starting_structure": "a calculated one from the Materials Project"}, "values": {"gap_slope_with_pressure_meV_per_GPa": -9.2, "gap_slope_with_log_volume_eV": 1.32, "least_direct_gap_slope_with_log_volume_eV": 1.08, "hydrostatic_bulk_modulus_GPa": 144}, "ground_state": {"method": "r²SCAN", "program": "dft", "energy_above_hull_meV_per_atom": 0, "band_gap_eV": 2.53, "magnetic_order": "none"}, "notes_on_the_results": {"notes": ["With 2% less and more volume (steps of 0.02 in ln V), and the shape and atoms relaxed, the pressure changes by +3.13 and −2.65 GPa, which is a bulk modulus of 144 GPa. Each 1% of volume changes a by 0.32%, b by 0.50% and c by 0.18%, and the angles too.", "The r²SCAN gap changes by −23 meV when squeezed and by +30 meV when stretched, so dE/d ln V is 1.32 eV and dE/dP is −9.2 meV per GPa.", "The least direct gap changes by −18 meV when squeezed and by +26 meV when stretched, so its dE/d ln V is 1.08 eV and its dE/dP is −7.5 meV per GPa."]}, "run_times": {"this_property": ["r²SCAN relaxation in a fixed cell, 9 runs (12 atoms, 300 k-points): from 12 s (2 steps) to 66 s (7 steps) on 16 vCPUs, summing to 5.7 min.", "r²SCAN single point with band energies, 3 runs (12 atoms, 72 k-points): from 20 s (bands at 77 k-points) to 22 s (bands at 98 k-points) on 4 vCPUs (Intel Xeon), summing to 64 s.", "Together these used 96 vCPU-minutes."]}}